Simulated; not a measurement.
{"formula": "Ti4Ta3", "space_group": "P2_1/m", "property": "magnetic ground state among collinear orders", "method": {"name": "r²SCAN", "program": "dft", "known_error": "On metals with no moment on V to Ni or in an f shell in our tests, it told rightly whether a magnet has a net moment or is an antiferromagnet in 4 of 7, gave moments to 7 of 18 that have no magnetic order, and made weak magnets' moments several times too large. Its competing phases and elements may have used any of our builds. Put on one zero, their energies agreed within 0.13 meV per atom in nine of ten, but about one magnetic run in fifty ended in another state."}, "notes": ["The moments are spins alone, and a site's is that within a sphere whose radius is about 0.4 of its atom's shortest bond.", "A label such as Ti1 counts that element's sites, in the structure's order.", "The values with spin–orbit coupling rest on a further run, with no atom moved and the spins started along c. All the others leave it out.", "r²SCAN can give a metal moments that are too large, or that the real one lacks, and can choose the wrong order."], "caution": "Some of these results are doubtful; see the notes after them.", "values": {"magnetic_order": "antiferromagnetic", "kind_of_order_is_decided_in_this_method": true, "net_moment_μB_per_formula_unit": 0.0, "site_moments_μB": {"Ti1": [0.67, -0.67], "Ti2": [0.35, -0.35], "Ti3": [0.66, -0.66], "Ti4": [0.19, -0.19], "Ta1": [0.09, -0.09], "Ta2": [0.12, -0.12]}, "with_spin_orbit": {"sizes_of_spin_moments_μB": {"Ti": {"from": 0.19, "to": 0.67}}}, "without_it_on_the_same_k_points": {"sizes_of_spin_moments_μB": {"Ti": {"from": 0.19, "to": 0.67}}}, "list_of_orders": [{"order": "the ground state's order (spins opposed in none of the Ti1–Ti1 pairs at 2.79 Å, none of the Ti2–Ti3 pairs at 2.80 Å, all of the Ti2–Ti4 pairs at 2.81 Å and all of the Ti2–Ti3 pairs at 2.83 Å)", "energy_meV_per_magnetic_atom": -3.0}, {"order": "spins opposed in none of the Ti1–Ti1 pairs at 2.79 Å, none of the Ti2–Ti3 pairs at 2.80 Å, all of the Ti2–Ti4 pairs at 2.81 Å and none of the Ti2–Ti3 pairs at 2.83 Å", "energy_meV_per_magnetic_atom": 0}, {"order": "spins opposed in all of the Ti1–Ti1 pairs at 2.79 Å (0.2 to 0.7 μB on only 3/4 of the Ti)", "energy_meV_per_magnetic_atom": 7.6}]}, "structure": {"cell": {"a": 7.324, "b": 4.485, "c": 8.156, "beta": 112.67}, "sites": [["Ti", "2e", 0.0903, 0.25, 0.1005], ["Ti", "2e", 0.2432, 0.25, 0.8189], ["Ti", "2e", 0.6615, 0.25, 0.9593], ["Ti", "2e", 0.9456, 0.25, 0.3831], ["Ta", "2e", 0.3639, 0.25, 0.5317], ["Ta", "2e", 0.517, 0.25, 0.2488], ["Ta", "2e", 0.8054, 0.25, 0.6751]], "relaxed_in": "r²SCAN", "starting_structure": "a calculated one from the Open Quantum Materials Database"}, "ground_state": {"method": "r²SCAN", "program": "dft", "energy_above_hull_meV_per_atom": 79}, "notes_on_the_results": {"notes": ["By their coarse meshes of k-points, the list's energies can be several meV off.", "Spins are parallel out to 2.80 Å, and opposed in all of the Ti2–Ti3 pairs at 2.83 Å and in all of the Ti1–Ti3 pairs at 2.90 Å. That leaves out the Ti atoms with smaller moments.", "This is the lowest state found from 64 collinear starts. The list's distances and energies, per magnetic atom, are from rougher runs with fewer k-points, on one structure close to the final one. With the two compared states relaxed and with the full k-points, this state lies 27 meV per magnetic atom below parallel spins. The atoms that count as magnetic here are 3/4 of the Ti."]}}